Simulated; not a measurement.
{"formula": "Au2TeS", "space_group": "Cm", "property": "phonon spectrum", "method": {"name": "harmonic phonons by finite displacements in r²SCAN+rVV10", "program": "The DFT code for the forces and phonopy 4.13 for the dynamical matrices, with our own scripts for the force constants, their interpolation and the sums", "known_error": "In our tests on crystals that r²SCAN makes metals without moments, the entropy at 298 K was typically 2% from the measured one and at worst 13% too low (13 crystals), the highest optical frequency at Γ, without any longitudinal shift, typically 4% and at worst 14% (14), and the zone's boundary wasn't tested. Those tests had phonopy's usual interpolation, and not this one, which hasn't been tested against measurement. It's least sure for the softest sound waves, which it can make too stiff or too soft, and so for the displacements, above all in layers, chains or molecules."}, "notes": ["The force constants are from frozen waves at 6 distinct wavevectors, on a superlattice that is at least 7 Å across. The softest waves were calculated again with more k-points.", "The electrons are smeared by 0.15 eV, which weakens any anomaly that comes from the Fermi surface.", "The sums over the modes are given whether or not the crystal survives to each temperature, and leave out anharmonicity, thermal expansion and the electrons' part.", "The k-points can move a metal's low modes far: in our tests a denser mesh raised one by half in one metal, and made a large imaginary one real in another.", "An instability that the Fermi surface causes between the calculated wavevectors could be missed, as could a weak one to a uniform strain.", "The Debye temperature is that of a Debye spectrum with the same mean frequency, and can lie far from the usual one, which rests on the sound waves.", "Wavevectors q are in the reciprocal axes of the conventional cell.", "The values leave out spin–orbit coupling."], "caution": "Some of these results are doubtful; see the notes after them.", "values": {"has_imaginary_modes": false, "highest_frequency_cm-1": 321, "optical_frequencies_at_gamma_cm-1": [52, 62, 98, 154, 156, 180, 261, 273, 315], "frequencies_at_zone_boundary_cm-1": {"q = (1, 0, 1/2)": [18, 24, 38, 46, 53, 70, 162, 175, 181, 265, 280, 320], "q = (1, 0, 0)": [26, 38, 50, 55, 64, 95, 153, 167, 173, 273, 279, 321], "q = (0, 0, 1/2)": [30, 31, 36, 52, 59, 73, 158, 164, 181, 272, 276, 321], "q = (1/2, 1/2, 1/2)": [32, 42, 64, 68, 88, 102, 155, 168, 176, 251, 288, 313], "q = (1/2, 1/2, 0)": [34, 43, 56, 69, 78, 98, 160, 175, 179, 255, 291, 315]}, "dispersion_cm-1": {"(ζ, 0, 0)": {"ζ = 0": [0, 0, 0, 52, 62, 98, 154, 156, 180, 261, 273, 315], "ζ = 1/4*": [10, 15, 21, 53, 62, 97, 154, 157, 179, 263, 274, 316], "ζ = 1/2*": [18, 28, 37, 53, 63, 96, 154, 161, 176, 267, 277, 318], "ζ = 3/4*": [24, 36, 47, 54, 64, 95, 153, 165, 174, 271, 279, 320], "ζ = 1": [26, 38, 50, 55, 64, 95, 153, 167, 173, 273, 279, 321]}, "(0, ζ, 0)": {"ζ = 0": [0, 0, 0, 52, 62, 98, 154, 156, 180, 261, 273, 315], "ζ = 1/4*": [23, 38, 44, 57, 87, 90, 154, 167, 175, 265, 277, 314], "ζ = 1/2*": [39, 43, 57, 70, 80, 98, 160, 174, 178, 255, 290, 314], "ζ = 3/4*": [41, 44, 48, 55, 85, 86, 163, 172, 173, 267, 281, 317], "ζ = 1": [26, 38, 50, 55, 64, 95, 153, 167, 173, 273, 279, 321]}, "(0, 0, ζ)": {"ζ = 0": [0, 0, 0, 52, 62, 98, 154, 156, 180, 261, 273, 315], "ζ = 1/8*": [10, 11, 16, 52, 60, 95, 155, 157, 180, 263, 274, 316], "ζ = 1/4*": [19, 20, 30, 50, 57, 89, 156, 160, 181, 267, 274, 318], "ζ = 3/8*": [27, 27, 37, 53, 53, 80, 158, 163, 181, 270, 275, 320], "ζ = 1/2": [30, 31, 36, 52, 59, 73, 158, 164, 181, 272, 276, 321]}}, "density_of_states": {"bin_width_cm-1": 20, "percent_of_modes": [1, 12, 18, 10, 9, 1, 0, 7, 18, 0, 0, 0, 3, 10, 4, 8, 0]}, "mean_frequency_cm-1": 142, "mean_frequency_by_element_cm-1": {"Au": 87, "Te": 131, "S": 265}, "debye_temperature_of_the_mean_frequency_K": 273, "widest_gap_cm-1": 70, "branch_groups": [{"branches": 6, "range_cm-1": [0, 102], "kinetic_energy_percent": {"Au": 79, "Te": 18}}, {"branches": 3, "range_cm-1": [153, 181], "kinetic_energy_percent": {"Te": 63, "Au": 31}}, {"branches": 2, "range_cm-1": [251, 291], "kinetic_energy_percent": {"S": 87, "Au": 12}}, {"branches": 1, "range_cm-1": [313, 321], "kinetic_energy_percent": {"S": 89, "Au": 10}}], "zero_point_energy_meV_per_atom": 26.5, "vibrational_free_energy_meV_per_atom": {"50 K": 25, "100 K": 17, "200 K": -10, "298 K": -48, "600 K": -209, "1000 K": -481}, "vibrational_entropy_J_per_K_mol_atoms": {"50 K": 8.9, "100 K": 18.8, "200 K": 32.7, "298 K": 41.9, "600 K": 58.9, "1000 K": 71.5}, "isochoric_heat_capacity_J_per_K_mol_atoms": {"50 K": 11.2, "100 K": 17.4, "200 K": 22.2, "298 K": 23.6, "600 K": 24.6, "1000 K": 24.8}, "isochoric_specific_heat_at_298_K_J_per_g_K": 0.171, "mean_on_site_force_constant_N_per_m": {"Au": 138, "Te": 151, "S": 141}, "rms_displacement_along_one_axis_at_298_K_Å": {"Au": 0.122, "Te": 0.11, "S": 0.113}, "rms_displacement_along_one_axis_at_0_K_Å": {"Au": 0.039, "Te": 0.038, "S": 0.051}, "rms_displacement_by_axis_at_298_K_Å": {"Au": {"a": 0.131, "b": 0.125, "c": 0.104}, "Te": {"a": 0.117, "b": 0.105, "c": 0.107}, "S": {"a": 0.123, "b": 0.108, "c": 0.107}}}, "structure": {"cell": {"a": 8.349, "b": 3.752, "c": 6.425, "beta": 106.37}, "sites": [["Au", "2a", 0, 0, 0], ["Au", "2a", 0.5007, 0, 0.5346], ["Te", "2a", 0.6725, 0, 0.2565], ["S", "2a", 0.3514, 0, 0.7906]], "relaxed_in": "r²SCAN+rVV10", "starting_structure": "a calculated one from the Open Quantum Materials Database"}, "ground_state": {"method": "r²SCAN+rVV10", "program": "dft", "energy_above_hull_meV_per_atom": 25, "magnetic_order": "none"}, "notes_on_the_results": {"notes": ["For the interpolation, each force constant is shared among its pair's periodic images, with weights that fall as the seventh power of their distance, and the shares are then adjusted to meet Born and Huang's conditions of rotational invariance and zero stress. That leaves the modes at the superlattice's own wavevectors as they were calculated.", "The zone's boundary is listed only where a wave doubles the cell. The softest mode there has 56% of its kinetic energy on Au and 35% on Te, and moves the atoms mostly along b.", "The displacements are rough, since they rest on long waves that slide layers, chains or molecules past one another.", "It's calculated as a metal, without LO–TO splitting, so if the real crystal has a gap, the top of each band of modes may be too low.", "The dispersion's lines are in the reciprocal axes of the conventional cell, and run from Γ up to the wave that doubles the primitive cell. A point with * is interpolated, which is least sure for the lowest branches, and can make a real mode imaginary, or an imaginary one real. On a superlattice under 10 Å across, a low mode with * can be off by half or more, as one was in our test of HfVGe.", "The remaining notes are on the crystal's structure and ground state.", "The ground state's bands, in r²SCAN+rVV10, touch or overlap only slightly, and that functional can close a real gap."]}, "run_times": {"this_property": ["r²SCAN+rVV10 single point, 74 runs: from 18 s (4 atoms, 1,536 k-points) to 1.8 min (8 atoms, 1,820 k-points) on 16 vCPUs, summing to 50 min.", "phonopy, phonon spectrum and thermal properties from given force constants (4 atoms): 2 s on 4 vCPUs (AMD EPYC).", "phonopy, phonon spectrum and thermal properties from given force constants (4 atoms): 1 s on 1 vCPU (Intel Xeon).", "phonopy, phonon density of states from given force constants (4 atoms): 1 s on 1 vCPU (Intel Xeon).", "phonopy, phonon dispersion from given force constants (4 atoms): 1 s on 1 vCPU (Intel Xeon).", "Together these used 13 vCPU-hours."]}}